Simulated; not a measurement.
{"what": "Modifying a surface, as before an etch: added HCl, on bare monoclinic ZrO₂(-111)", "coverage": "7 HCl molecules in the cell, which is 5.3 per nm², or 7/3 for each (1×1) cell of the unreconstructed face", "series": "The coverage changes, through 1, 2, 4, 7, 9 and 14 in the cell.", "method": "Plane-wave PAW DFT in our DFT code, with a smooth cutoff centred on 570 eV, a Γ-centred 2×2 mesh, a dipole correction, and Gaussian smearing of 0.02 eV, extrapolated to zero. Slabs and gases were relaxed in r²SCAN+rVV10. RPBE, rev-vdW-DF2 and HSE06 are single points on the r²SCAN+rVV10 structures and lattice, and of those only rev-vdW-DF2 has dispersion. The cell keeps the untreated lattice, so a modified layer can be strained. Energies have no zero-point, thermal or spin–orbit terms, and none is a barrier. Each slab's energy had a search for lower electronic states, spin-polarised ones included (a lighter one in HSE06). Each gas is the lowest of a few shapes, in each functional's own lowest spin, which needn't be the measured ground state.", "starting_surface": "Zr₃₆O₇₂, over 133.1 Å². The slab was cut from the bulk crystal, with 3 trilayers, of which the lowest is held. Its back is bare and relaxed.", "search": "Basin hopping with short anneals, on the learned potentials PET-MAD-XS and PET-MAD-S (1.6), which have no spin, tried 14,420 structures, with the added atoms on the surface, in its bonds and beneath it. From the lowest, 200 more were tried on another learned potential. The lowest structures on like materials and with other added elements were also tried here, first on a learned potential. The structure shown was missed by this coverage's own search, and made from the lowest on a material with other elements of the same groups. The surface's own atoms could move, but none was added or lost. A structure didn't count if a molecule had come off (but for a hydride that hydrogen bonds hold), if two like added atoms had bonded, if one lay among the held atoms, or if it stood over 6 Å above the starting top. DFT calculated 20 of them and relaxed 8, with PET-MAD-S choosing the optimiser's steps. The lowest in this cell needn't be the real surface's form, nor one that it can reach.", "known_errors": "This surface's values haven't been checked against measurements. On elemental metals, r²SCAN+rVV10 overbound 14 measured adatoms by a mean 12% of their bonds (0.41 eV), and RPBE erred by 5%. Against nine measured enthalpies of reactions among main-group gases, the bare electronic energies were off by a mean 2% (0.16 eV) in r²SCAN+rVV10, 8% in RPBE, 5% in rev-vdW-DF2 and 2% in HSE06. Against four of tungsten's fluorides, which also lack spin–orbit coupling, r²SCAN+rVV10 overbound by a mean 7% (0.9 eV). Removal energies haven't been checked against measurements, and aren't etch rates. They can jump by several eV between coverages, with how well the hole heals. Of about 1,600 whose remaining atoms another calculation also reached, a fifth were over 10% lower with the rest in its lowest known form. RPBE's removal energies can be far below the others'. In one test each on Si, TiN and HfO₂, relaxing the slabs in RPBE at its own volume raised them by 1, 5 and 19% (up to 0.65 eV), which closed under a fifth of that difference. A second search, twice as hard and from another seed, ended over 0.05 eV a cell above or below the first in 3 of 78 plain overlayers, and in 33 of 76 rebuilt layers. Those 33 differed by a median 3% of the mean reaction energy (0.04 eV), and four by over 10%. On the same structures and one k-point, VASP differed from our DFT code by a mean 0.7% in both 173 reaction energies (0.01 eV) and 100 removal energies (0.03 eV). Lower structures can still have been missed. A rebuilt layer's shift of levels depends on the structure that its search ended in, which all the methods share. In 76 such layers a second search moved it by a mean 22% (0.24 eV) in r²SCAN+rVV10, and by up to 2 eV, with a change of sign. It moved 78 plain overlayers' shifts by a mean 4%, and seven of those by 0.05 to 0.5 eV.", "lowest_structure_in_r²SCAN+rVV10": "Back bonds broken in the cell: 6. Added atoms that lie beneath a neighbour, other than H on N, O or a halogen: 0. Still whole: 0 of the 7 HCl. New bonds among the surface's own atoms: 3 Zr–O. Formed, and still on the surface: 3 H₂O (3 bonded to an atom of the surface).", "reaction_energies_eV (negative is downhill)": [{"reaction": "HCl(g) → HCl(surface, split or whole)", "mean_from_the_starting_surface": {"r²SCAN+rVV10": -1.72, "RPBE": -0.88, "rev-vdW-DF2": -1.5, "HSE06": -1.4}, "methods_on_its_sign": "they agree", "mean_from_4_to_7_in_the_cell": {"r²SCAN+rVV10": -1.36, "RPBE": -0.65, "rev-vdW-DF2": -1.2, "HSE06": -1.1}}], "taking_off_an_atom": {"about": "The energy to take one atom of the surface into the gas, alone or with ligands from within 5 Å. PET-MAD-S ranked up to 12 unlike atoms that have enough within that reach, mostly with only their own and the nearest others, and DFT relaxed what the easiest of those left behind. That had no further search, so each value is an upper bound on its reaction's energy in this cell. A lone atom was taken from a modified site. Bonds and moves are net changes, since a like atom can drop into the hole. Only these products were tried.", "from_this_surface": [{"leaves_as": "ZrCl₄(g)", "its_unpaired_electrons_in_r²SCAN+rVV10": 0, "energy_eV": {"r²SCAN+rVV10": 6.68, "RPBE": 2.89, "rev-vdW-DF2": 5.9, "HSE06": 5.21}, "methods_on_the_sign": "they agree", "bonds_cut": {"Zr–O": 7, "Zr–Cl": 6}, "net_bonds_gained_by_the_rest": {"Zr–O": 2}, "its_ligands": "It had none of its 4 ligands, and took 4 from other atoms.", "atoms_tried": 6, "largest_move_of_the_rest_Å": 4.38, "with_the_rest_in_its_lowest_known_form": {"about": "Another calculation reached a lower structure of the remaining atoms, by taking ZrCl₄ off the surface with added HCl (7 in the cell), in another structure of that surface. Getting there from this one may take several hops, which weren't calculated.", "energy_eV": {"r²SCAN+rVV10": 6.36, "RPBE": 2.63, "rev-vdW-DF2": 5.64, "HSE06": 4.74}}}, {"leaves_as": "H₂O(g)", "its_unpaired_electrons_in_r²SCAN+rVV10": 0, "energy_eV": {"r²SCAN+rVV10": 1.41, "RPBE": 0.82, "rev-vdW-DF2": 1.29, "HSE06": 1.19}, "methods_on_the_sign": "they agree", "bonds_cut": {"Zr–O": 1}, "net_bonds_gained_by_the_rest": {"Zr–Cl": 1}, "its_ligands": "It had 2 of its 2 ligands already.", "atoms_tried": 12, "largest_move_of_the_rest_Å": 1.78}]}, "the_modified_layer": {"about": "All in r²SCAN+rVV10, as means over each group. For the surface's own atoms, two numbers are the values before and after the modification. Bonds are judged by distance. A back bond joins two of the starting surface's atoms, other than H and terminal groups, and counts as broken once it's 25% longer or another atom has gone into it. ICOHP (more negative for a stronger covalent bond, and not a bond energy) and the bond order ICOBI come from our DFT code's own, still provisional projection, and compare only between bonds of the same elements. Bader's charges are left out where their basins are in doubt. Löwdin's depend on the projection, and show only trends.", "added_atoms": [{"atoms": "4 Cl, bonded to 1 Zr", "height_over_those_Å": 2.46, "Bader_charge_e": -0.7, "Löwdin_charge_e": -0.43, "Cl–Zr": {"length_Å": 2.566, "range_Å": [2.54, 2.61], "ICOHP_eV": -3.48, "ICOBI": 0.58}}, {"atoms": "3 Cl, bonded to 2 Zr", "height_over_those_Å": 1.89, "Bader_charge_e": -0.68, "Löwdin_charge_e": -0.31, "Cl–Zr": {"length_Å": 2.6, "range_Å": [2.52, 2.67], "ICOHP_eV": -3.11, "ICOBI": 0.48}}, {"atoms": "7 H, bonded to 1 O", "height_over_those_Å": 0.42, "Bader_charge_e": 0.63, "Löwdin_charge_e": 0.4, "H–O": {"length_Å": 0.981, "ICOHP_eV": -8.88, "ICOBI": 0.72}}], "lowest_and_highest_added_atom_over_the_starting_top_Å": [0.4, 1.68], "mean_distance_to_the_nearest_like_added_atom_Å": {"Cl": 3.52, "H": 1.89}, "the_surface's_atoms": [{"atoms": "1 O, bonded to 1 H of the added atoms", "rise_Å": -0.03, "Bader_charge_e": [-1.36, -1.34], "change_of_Löwdin_charge_e": 0.08, "back_bonds_an_atom": {"before": 3.0, "kept": 3.0}, "kept_back_bonds": {"to": "Zr", "length_Å": [2.212, 2.3], "ICOHP_eV": [-3.96, -2.79], "ICOBI": [0.568, 0.345]}}, {"atoms": "3 O, bonded to 2 H of the added atoms", "rise_Å": 1.02, "Bader_charge_e": [-1.21, -1.24], "change_of_Löwdin_charge_e": 0.01, "back_bonds_an_atom": {"before": 2.0, "kept": 0.0, "broken": 2.0, "new": {"Zr": 1.0}}}, {"atoms": "8 Zr, bonded to 1 Cl of the added atoms", "rise_Å": -0.05, "Bader_charge_e": [2.65, 2.64], "change_of_Löwdin_charge_e": -0.07, "back_bonds_an_atom": {"before": 6.4, "kept": 5.8, "broken": 0.6}, "kept_back_bonds": {"to": "O", "length_Å": [2.177, 2.141], "ICOHP_eV": [-3.94, -4.19], "ICOBI": [0.524, 0.545]}}, {"atoms": "1 Zr, bonded to 2 Cl of the added atoms", "rise_Å": 0.07, "Bader_charge_e": [2.65, 2.64], "change_of_Löwdin_charge_e": -0.1, "back_bonds_an_atom": {"before": 6.0, "kept": 5.0, "broken": 1.0}, "kept_back_bonds": {"to": "O", "length_Å": [2.188, 2.135], "ICOHP_eV": [-3.92, -4.26], "ICOBI": [0.531, 0.561]}}], "broken_back_bonds_in_the_cell": 6}, "levels_eV": {"about": "The edges are the highest filled and lowest empty levels on the mesh, from the vacuum over the top face. The whole slab's are often states of its untreated back, so the upper half's take only levels with a third or more of their weight above about the starting slab's middle, and can jump by 1 eV or more as a level crosses that share. They are a thin slab's, which may be surface states, and aren't the bulk's ionisation energy or electron affinity.", "edges": {"r²SCAN+rVV10": {"before": {"whole_slab": [-6.85, -2.73], "upper_half": [-6.86, -2.73]}, "after": {"whole_slab": [-7.76, -3.84], "upper_half": [-7.76, -3.84]}}, "HSE06": {"before": {"whole_slab": [-7.54, -2.34], "upper_half": [-7.55, -2.34]}, "after": {"whole_slab": [-8.38, -3.48], "upper_half": [-8.38, -3.48]}}}, "rise_of_the_vacuum_level_over_the_held_atoms'_potential": {"r²SCAN+rVV10": 0.99, "RPBE": 1.02, "rev-vdW-DF2": 0.89, "HSE06": 1.02}}, "other_structures": {"others_that_r²SCAN+rVV10_relaxed_to_within_0.01_to_0.2_eV_a_cell": 2, "some_with_other_sites_or_bonds (which needn't be the next lowest)": [{"r²SCAN+rVV10_energy_above_this_one_eV_a_cell": 0.02, "added_atoms": "7 H bonded to 1 O; 4 Cl bonded to 1 Zr; 3 Cl bonded to 2 Zr. Broken bonds of the surface's own: 4. New ones: 2."}, {"r²SCAN+rVV10_energy_above_this_one_eV_a_cell": 0.45, "added_atoms": "7 H bonded to 1 O; 4 Cl bonded to 2 Zr; 3 Cl bonded to 1 Zr. Broken bonds of the surface's own: 6. New ones: 3."}, {"r²SCAN+rVV10_energy_above_this_one_eV_a_cell": 1.17, "added_atoms": "7 H bonded to 1 O; 5 Cl bonded to 1 Zr; 2 Cl bonded to 2 Zr. Broken bonds of the surface's own: 0."}]}, "structure": {"about": "Relaxed in r²SCAN+rVV10, in Cartesian Å, and without its 63 deepest atoms.", "cell": [[11.97, 0.0, 0.0], [-4.981, 11.115, 0.0], [0.0, 0.0, 28.0]], "added": ["Cl 9.95 3.76 12.49", "H -1.23 6.13 12.29", "Cl 4.82 3.35 12.27", "H 0.05 7.02 12.21", "H 10.65 0.81 12.17", "H 8.28 2.65 12.13", "H 6.66 10.72 12.08", "H 6.69 2.52 12.02", "Cl 2.21 6.61 11.92", "Cl -3.29 10.27 11.86", "Cl 6.79 6.42 11.45", "Cl 1.10 10.04 11.44", "Cl 0.69 2.64 11.39", "H 4.20 5.25 11.21"], "others": ["O -0.88 6.96 11.92", "O 5.73 11.00 11.89", "O 7.55 2.18 11.66", "O 3.97 9.17 10.27", "O 4.14 5.39 10.24", "O 3.31 1.64 10.20", "O -2.39 5.47 10.18", "O 9.70 1.69 10.09", "Zr -1.33 3.65 9.98", "O -1.54 9.06 9.95", "Zr 5.08 7.44 9.84", "Zr -0.64 10.98 9.83", "O 6.42 8.95 9.83", "O 0.08 5.20 9.82", "O 5.74 1.45 9.72", "Zr 4.57 3.21 9.71", "Zr 5.20 10.80 9.68", "Zr -1.14 7.07 9.65", "Zr 1.96 5.78 9.52", "O 6.56 3.89 9.50", "Zr 7.69 2.05 9.46", "Zr -3.60 9.49 9.46", "O 0.87 7.62 9.36", "O 0.20 0.22 9.34", "Zr 2.20 9.16 9.20", "Zr 1.51 1.76 9.18", "Zr 7.83 5.46 9.18", "O 2.54 3.81 8.93", "O 8.11 0.05 8.88", "O -3.24 7.49 8.87", "O 3.30 7.32 8.67", "O 8.93 3.64 8.65", "O -2.38 11.04 8.59", "O -0.19 2.82 8.41", "O 6.10 6.53 8.38", "O 0.49 10.22 8.36", "O 5.19 10.33 7.64", "O 4.55 2.94 7.64", "O -1.14 6.64 7.63", "O 1.66 5.69 7.30", "O 7.32 1.99 7.27", "O -3.99 9.40 7.26", "O 2.48 9.27 7.09", "O 8.10 5.58 7.07", "O 1.81 1.90 7.07"]}, "run_times": ["r²SCAN+rVV10 relaxation of the starting surface in our DFT code, with other functionals' single points (108 atoms): 527 s on 16 vCPUs (AMD EPYC).", "r²SCAN+rVV10 relaxations of a gas in our DFT code, with other functionals' single points, 3 runs (2 to 5 atoms): 182 to 800 s each on 8 vCPUs (AMD EPYC).", "relaxations with the treatment undone, on the learned potential PET-MAD-S (1.6): 33 s on 16 vCPUs (AMD EPYC 9755).", "HSE06 single points in our DFT code, from r²SCAN+rVV10's states (108 atoms): 49 s on one H200.", "basin hopping on the learned potentials PET-MAD-XS and PET-MAD-S (1.6), 2 runs (122 atoms): 3,812 to 4,019 s each on 16 vCPUs (AMD EPYC, Intel Xeon).", "random changes to structures, with no calculation: 7 s on 4 vCPUs (Intel Xeon).", "relaxations with a learned potential, and not DFT, 3 runs (122 atoms): 1 to 31 s each on one shared H100.", "r²SCAN+rVV10 relaxations of a coverage's candidates in our DFT code, with other functionals' single points, 2 runs (122 atoms): 1,277 to 3,748 s each on 16 vCPUs (AMD EPYC, AMD EPYC 9755).", "r²SCAN+rVV10 relaxations of the surfaces that products leave behind, in our DFT code, with other functionals' single points (119 atoms): 3,287 s on 16 vCPUs (AMD EPYC 9755).", "HSE06 single points in our DFT code, from r²SCAN+rVV10's states (119 atoms): 121 s on one H100."]}